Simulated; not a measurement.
{"formula": "Tl2U3OsO12", "space_group": "Cm", "property": "relaxed structure and formation energy", "method": {"name": "r²SCAN", "program": "dft", "known_error": "On compounds of Pa to Cm in our tests, with or without rVV10, it missed over 50 measured formation enthalpies by 0.07 to 0.08 eV per atom and 147 volumes by 2.2% on average. Its competing phases and elements may have used any of our builds. Put on one zero, their energies agreed within 0.13 meV per atom in nine of ten, but about one magnetic run in fifty ended in another state."}, "notes": ["A learned potential took the relaxation's first steps, and DFT finished it. No distortion of lower symmetry was looked for, except any that an order of spins or orbitals brings, so the crystal may be unstable against one.", "The values with spin–orbit coupling rest on a further run, with no atom moved and the spins started along c. All the others leave it out. With Pa to Cm we haven't tested the coupling's effect on the formation energy against measurement, and it can differ much between functionals and between programs.", "The hull is built from a list of measured and predicted phases of these elements, in the same method. Most of those were relaxed by a learned potential and then loosely by DFT, which in a few left the potential's cell as it was.", "In our tests the cohesive energies of 22 transition metals missed by 0.4 eV per atom on average, and a compound carries its elements' errors in proportion.", "In our tests the cohesive energies of Th to Cm missed by up to 1 eV per atom.", "Without spin–orbit coupling, which lowers free atoms of Tl, Pb, Bi and Po, the cohesive energy is too high.", "The states at the Fermi level are averaged over about 0.1 eV.", "A label such as Tl1 counts that element's sites, in the structure's order.", "Our list of phases has no other structure of this formula, so none was compared.", "A partly filled 5f shell has several states in r²SCAN, and a calculation can end in one that is up to 0.1 eV per atom above the lowest, with another gap and another ranking of the magnetic orders. An order of the 5f electrons can distort a crystal far more here than it really does: in our tests it strained a cubic one by 3.5%.", "The moments on uranium are the spins alone, without the orbital moment, which opposes the spin and is usually as large or larger. The real moments on uranium, and their order, may be quite different, or they may vanish.", "Uranium has no stable isotope, so this crystal is radioactive.", "Without a U, r²SCAN can turn an insulating oxide or halide with moments into a metal.", "The magnetic orders were compared without spin–orbit coupling, which is strong on Os, and can change which is lowest.", "r²SCAN can give a metal moments that are too large, or that the real one lacks, and can choose the wrong order."], "caution": "Some of these results are doubtful; see the notes after them.", "structure": {"cell": {"a": 13.074, "b": 7.848, "c": 7.649, "beta": 122.92}, "sites": [["Tl", "2a", 0, 0, 0], ["Tl", "2a", 0.2603, 0, 0.7153], ["U", "2a", 0.5643, 0, 0.686], ["U", "4b", 0.3131, 0.2514, 0.1908], ["Os", "2a", 0.5617, 0, 0.1844], ["O", "2a", 0.2407, 0, 0.1194], ["O", "2a", 0.5041, 0, 0.8892], ["O", "2a", 0.6143, 0, 0.4719], ["O", "2a", 0.885, 0, 0.2422], ["O", "4b", 0.1758, 0.3212, 0.2366], ["O", "4b", 0.1919, 0.3121, 0.8683], ["O", "4b", 0.4353, 0.1845, 0.5071], ["O", "4b", 0.438, 0.1733, 0.1153]], "relaxed_in": "r²SCAN", "before_relaxation": {"source": "a calculated one from the Alexandria database", "space_group": "R-3m", "cell": {"a": 7.945, "c": 18.313}, "sites": [["Tl", "6c", 0, 0, 0.3373], ["U", "9d", 0.5, 0, 0.5], ["Os", "3a", 0, 0, 0], ["O", "18h", 0.1178, 0.8822, 0.9387], ["O", "18h", 0.1228, 0.8772, 0.1965]]}}, "values": {"formation_energy_eV_per_atom": -2.484, "energy_above_hull_meV_per_atom": 52, "cohesive_energy_eV_per_atom": 5.97, "band_gap_eV": 0.0, "states_at_fermi_level_per_eV_per_atom": 0.52, "unenhanced_sommerfeld_coefficient_mJ_per_K2_per_mol_of_atoms": 1.23, "density_g_per_cm3": 7.59, "volume_Å3_per_atom": 18.3, "magnetic_order": "antiferromagnetic", "kind_of_order_is_decided_in_this_method": false, "net_moment_μB_per_formula_unit": 0.0, "formation_energy_with_spin_orbit_eV_per_atom": -2.505, "band_gap_with_spin_orbit_eV": 0.0, "states_at_fermi_level_with_spin_orbit_per_eV_per_atom": 0.48, "dimensions_of_bonding": 3, "is_polar": true, "nearest_neighbours_Å": {"Os–O": 1.91, "U–O": 2.07, "Tl–O": 2.71}, "neighbours": {"Tl1 and Tl2": "6 O at 2.71 to 3.24 Å [more O from 3.72 Å]", "U1": "6 O (3 at 2.07 and 3 at 2.09 Å) [UO₆ octahedron]", "U2": "6 O at 2.08 to 2.14 Å [UO₆ octahedron, angles 87 to 94°]", "Os": "6 O (1 at 1.91, 2 at 1.93 and 3 at 1.95 Å) [OsO₆ octahedron, angles 87 to 94°]", "O1": "2 U at 2.13 Å (136° apart) and 2 Tl at 2.76 and 3.24 Å", "O2": "1 Os at 1.95 Å, 1 U at 2.09 Å and 1 Tl at 2.71 Å", "O3": "1 Os at 1.91 Å and 1 U at 2.07 Å", "O4 and O6": "2 U at 2.09 to 2.14 Å (136 to 138° apart) and 1 Tl at 2.95 to 3.05 Å", "O5": "1 Os at 1.93 Å, 1 U at 2.08 Å and 1 Tl at 3.22 Å", "O7": "2 U at 2.07 and 2.12 Å (140° apart)", "O8": "1 Os at 1.95 Å, 1 U at 2.10 Å and 2 Tl at 2.96 and 2.98 Å"}, "shortest_distances_of_other_pairs_Å": {"Tl–Os": 3.61, "U–Os": 3.8, "Tl–U": 3.86, "U–U": 3.9}, "lowest_mixture_of_other_formulas": [{"formula": "Tl2U2O7", "space_group": "Imma", "share_of_atoms": 0.506, "formation_energy_eV_per_atom": -2.669, "structure_is_by_analogy": true}, {"formula": "U13O34", "space_group": "Amm2", "share_of_atoms": 0.27, "formation_energy_eV_per_atom": -3.469, "structure_is_from": "the Materials Project"}, {"formula": "TlOs2O6", "space_group": "R-3m", "share_of_atoms": 0.172, "formation_energy_eV_per_atom": -1.128, "structure_is_by_analogy": true}, {"formula": "OsO2", "space_group": "P4_2/mnm", "share_of_atoms": 0.052, "formation_energy_eV_per_atom": -1.048, "structure_is_from": "the Materials Project"}], "energy_above_that_mixture_meV_per_atom": 52}, "notes_on_the_results": {"notes": ["The crystal's relaxation began in space group R-3m with 18 atoms in the primitive cell, and didn't keep that symmetry.", "Through its 6 O, Tl1 shares edges with 4 U and 2 Os, and corners with 3 Tl (Tl–O–Tl 106 to 111°). Through its 6 O, Tl2 shares faces with 2 U and 1 Os, and corners with 3 Tl (Tl–O–Tl 106 to 111°) and 3 U. Through its 6 O, U1 shares corners with 3 Tl, 4 U (U–O–U 138 to 140°) and 2 Os. Through its 6 O, U2 shares a face with 1 Tl, edges with 2 Tl, and corners with 4 U (U–O–U 136 to 140°) and 2 Os. Through its 6 O, Os shares a face with 1 Tl, edges with 2 Tl, and corners with 6 U.", "The formation energy is relative to hcp Tl, α-U, hcp Os and O₂ molecules.", "The magnetic order is undecided, since the lowest states are too close to rank with confidence.", "Any gap is under 0.05 eV. Its Fermi level lies less than 0.1 eV above a gap of about 0.6 eV, with 2 electrons between them for every 36 atoms, and less than 0.1 eV below a gap of about 0.4 eV, with 2 holes between them for every 36 atoms. r²SCAN puts the filled 5f levels of uranium too high and the empty ones too low, which can close a gap."]}, "run_times": {"relaxation_and_ground_state": ["The learned potential PET-OMat, first guess at the structure, which DFT may not use (18 atoms): 13 s on 4 vCPUs (AMD EPYC).", "r²SCAN single point, 7 runs (18 atoms): from 12 s (4×4×4 k-mesh, light settings) to 24 s (4×4×4 k-mesh, spin-polarised, light settings) on 4 vCPUs (Intel Xeon), summing to 2.2 min.", "r²SCAN single point, 19 runs (spin-polarised): from 12 s (18 atoms, 50 k-points, light settings) to 88 s (72 atoms, 16 k-points, light settings) on 16 vCPUs (Intel Xeon), summing to 12 min.", "r²SCAN relaxation, 8 runs (spin-polarised): from 2.0 min (18 atoms, 5×5×5 k-mesh, 7 steps) to 43 min (36 atoms, 64 k-points, 27 steps) on 16 vCPUs, summing to 92 min.", "r²SCAN single point with band energies (36 atoms, 160 k-points, bands at 134 k-points, spin-polarised): 6.2 min on 16 vCPUs (Intel Xeon).", "r²SCAN single point with density of states (36 atoms, 36 k-points, 288-point k-mesh for the density of states, spin-polarised): 3.8 min on 16 vCPUs (Intel Xeon).", "r²SCAN+SOC single point with density of states (36 atoms, 36 k-points, 288-point k-mesh for the density of states): 41 min on 16 vCPUs (Intel Xeon).", "Together these used 41 vCPU-hours."]}}